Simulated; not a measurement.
{"material": "amorphous Zn₇₀Ga₁₆Sn₁₄ oxide", "family": "amorphous oxide semiconductors", "design": {"base": "Zn", "second": "Sn", "second_percent": 14, "third": "Ga", "third_percent": 16, "fourth": null, "fourth_percent": 0}, "nominal_atomic_percent": {"Ga": 7.21, "O": 54.95, "Sn": 6.31, "Zn": 31.53}, "method": "One cell of this glass, which learned potentials quenched from the melt and DFT then relaxed. One cell's values scatter about the glass's. Springs kept the hot anions from pairing. So fast a quench leaves more disorder than a real glass has, and the composition may really crystallise or unmix. VASP then calculated the cells in r²SCAN+rVV10 at one k-point, without spin. A cell counts as relaxed if no force is over 0.15 eV/Å. A learned potential proposes how the ions follow a strain or a field, and directions in which it slides are pinned. That can leave one cell's modulus a fifth too high. The moduli are Voigt's averages, an upper bound. Neighbours are counted within 1.32 times the cation's usual distance to its three nearest anions, and their means are over the cations. The mean bond length averages each kind of bond's median. The formation energy is from the elements' crystals and molecules, whose runs had their own cutoff and k-meshes, with no correction. The electrons' responses are plain r²SCAN's. ε∞ is from our DFT code, by perturbation theory on a 3×3×3 mesh, with the cells as VASP had relaxed them. The ions' part of κ is VASP's, with Born charges from a finite field at one k-point. The spectrum is VASP's, of independent electrons on a 3×3×3 mesh, with the empty bands raised by HSE06's shift. Tauc's line is fitted where α is 30,000 to 200,000 per cm, and no gap is given where it ends well below the cells' lowest transitions. The index is at 633 nm, from our DFT code's ε∞, with that spectrum's dispersion.", "check_against_measurements": {"summary": "Against measurements on dense films and bulk glasses of oxides and oxynitrides, this method's mean error, and its root-mean-square error in a change, were: density 1% low and 5% (45 cases); Young's modulus 18% low and 21% (29 cases); index 1% high and 3% (34 cases); dielectric constant κ 3% low and 37% (76 cases); Tauc gap 13% low and 23% (31 cases, and 1 with no value). Over amorphous materials of all sorts, they were 1% high and 2% for 50 bond lengths, and 1% high and 13% for 53 coordination numbers. No formation energy or thermal conductivity was compared. Those cases had ε∞ from VASP's finite field at one k-point, so the index and κ with our DFT code's ε∞ haven't been compared with measurements.", "properties": {"density": {"bar": "met", "least_change_taken_as_resolved": "12%"}, "Young's modulus": {"bar": "missed, with an error in a change of 21% (23% among films), against a bar of 11% and 64% for predicting no change", "least_change_taken_as_resolved": "26%"}, "refractive index": {"bar": "missed, with an error in a change of 4.1% among films, against a bar of 3.5% and 19% for predicting no change", "least_change_taken_as_resolved": "7%"}, "dielectric constant κ": {"bar": "missed, with an error in a change of 37% (45% among films), against a bar of 15% and 90% for predicting no change", "least_change_taken_as_resolved": "57%"}, "mean bond length": {"bar": "missed, with an error in a change of 2.7% among films, against a bar of 2% and 22% for predicting no change", "least_change_taken_as_resolved": "4%"}, "mean coordination number": {"bar": "missed, with an error in a change of 13% (15% among films), against a bar of 10% and 69% for predicting no change", "least_change_taken_as_resolved": "17%"}}}, "atoms_in_the_cell": {"Ga": 8, "O": 56, "Sn": 6, "Zn": 32}, "density_g_per_cm3": 5.689, "youngs_modulus_gpa": 95.682, "mean_coordination": 4.478, "mean_bond_length_angstrom": 1.985, "formation_energy_ev_per_atom": -1.679, "static_dielectric_constant": 15.206, "refractive_index": 2.082, "bulk_modulus_gpa": 99.073, "shear_modulus_gpa": 35.728, "electronic_dielectric_constant": 4.111, "hse06_gap_between_levels_at_gamma_ev": 2.624, "failures": [], "structure_from_the_learned_potential": {"cubic_cell_side_angstrom": 10.757, "positions_angstrom": {"Ga": [[2.889, 10.114, 4.27], [0.071, 7.54, 9.399], [5.7, 4.418, 3.836], [5.607, 0.048, 9.659], [4.449, 7.765, 8.634], [5.554, 8.932, 5.792], [4.37, 10.6, 1.539], [8.002, 2.033, 3.682]], "O": [[2.286, 0.777, 8.236], [0.74, 2.2, 1.995], [4.418, 4.125, 2.553], [9.778, 4.421, 7.064], [7.513, 2.425, 1.904], [7.186, 5.368, 3.131], [3.448, 9.483, 2.648], [4.551, 5.278, 5.027], [0.195, 1.677, 6.304], [4.979, 7.008, 1.881], [2.273, 6.993, 3.37], [3.173, 9.013, 8.166], [7.302, 9.34, 6.212], [8.36, 9.806, 9.005], [2.101, 5.527, 0.945], [5.718, 7.939, 4.26], [6.269, 4.346, 7.529], [6.752, 6.456, 8.833], [9.291, 10.43, 1.079], [6.871, 1.298, 10.182], [10.493, 7.529, 0.409], [7.87, 1.85, 7.116], [0.9, 6.888, 6.105], [6.097, 10.094, 1.275], [7.633, 7.468, 0.717], [7.742, 6.381, 6.133], [4.052, 6.092, 9.435], [4.425, 1.464, 2.462], [9.32, 3.239, 4.295], [4.902, 7.576, 6.864], [5.681, 8.88, 9.514], [0.424, 9.026, 2.731], [9.754, 0.667, 3.811], [5.54, 0.456, 7.87], [7.03, 0.5, 3.992], [1.686, 9.279, 5.364], [4.322, 2.204, 5.893], [9.182, 7.191, 8.454], [3.949, 0.248, 10.529], [1.216, 6.348, 8.694], [1.989, 3.811, 7.135], [1.488, 3.356, 9.779], [2.016, 3.658, 4.023], [10.254, 6.385, 3.249], [6.553, 2.996, 4.605], [2.726, 8.372, 0.051], [4.38, 10.335, 5.36], [6.137, 4.318, 0.321], [10.175, 1.682, 9.329], [8.428, 4.042, 9.445], [9.777, 4.371, 1.307], [8.104, 8.422, 3.176], [9.871, 8.962, 5.374], [1.065, 10.708, 0.358], [1.743, 0.719, 3.787], [0.539, 9.24, 8.788]], "Sn": [[0.204, 0.246, 2.187], [2.296, 10.027, 9.701], [8.208, 5.299, 7.912], [0.527, 7.72, 4.36], [7.551, 8.094, 9.62], [1.012, 2.314, 8.118]], "Zn": [[8.789, 8.056, 6.679], [5.518, 2.865, 1.487], [0.171, 3.033, 0.343], [3.682, 6.746, 0.537], [7.555, 6.954, 4.278], [5.285, 1.261, 4.373], [8.338, 9.909, 4.389], [2.59, 5.012, 2.747], [3.816, 0.676, 7.054], [7.435, 0.001, 7.486], [8.077, 3.85, 0.56], [9.149, 4.811, 3.197], [2.239, 5.095, 9.708], [3.181, 3.764, 5.618], [0.4, 2.55, 4.137], [4.159, 6.974, 3.749], [5.611, 4.875, 9.329], [6.31, 8.501, 2.296], [8.244, 2.155, 9.053], [10.038, 10.538, 9.905], [7.583, 0.582, 1.125], [1.982, 8.348, 1.779], [5.738, 5.917, 6.442], [6.111, 2.618, 6.633], [9.284, 8.382, 1.66], [6.495, 5.952, 1.321], [0.192, 10.691, 5.442], [0.752, 5.29, 7.078], [0.208, 5.927, 1.358], [9.295, 2.765, 6.23], [2.667, 2.252, 2.769], [1.716, 8.279, 7.155]]}}, "structure_relaxed_by_dft": {"cubic_cell_side_angstrom": 10.751, "positions_angstrom": {"Ga": [[2.882, 10.11, 4.266], [0.081, 7.553, 9.388], [5.689, 4.402, 3.829], [5.612, 0.06, 9.656], [4.443, 7.761, 8.634], [5.546, 8.93, 5.797], [4.359, 10.578, 1.528], [8.006, 2.02, 3.693]], "O": [[2.283, 0.788, 8.236], [0.731, 2.201, 1.992], [4.396, 4.097, 2.546], [9.781, 4.417, 7.08], [7.522, 2.426, 1.914], [7.183, 5.36, 3.13], [3.432, 9.459, 2.641], [4.537, 5.285, 5.007], [0.188, 1.662, 6.321], [4.979, 7.009, 1.883], [2.265, 6.994, 3.357], [3.175, 9.022, 8.153], [7.3, 9.329, 6.226], [8.347, 9.818, 9.018], [2.104, 5.531, 0.942], [5.719, 7.944, 4.254], [6.27, 4.34, 7.524], [6.75, 6.458, 8.835], [9.286, 10.425, 1.09], [6.861, 1.327, 10.196], [10.527, 7.537, 0.418], [7.874, 1.85, 7.118], [0.911, 6.867, 6.084], [6.094, 10.079, 1.252], [7.646, 7.459, 0.722], [7.747, 6.37, 6.135], [4.054, 6.081, 9.432], [4.423, 1.451, 2.451], [9.33, 3.239, 4.3], [4.896, 7.562, 6.861], [5.69, 8.886, 9.49], [0.416, 9.026, 2.733], [9.732, 0.662, 3.822], [5.539, 0.496, 7.861], [7.012, 0.484, 3.989], [1.679, 9.268, 5.359], [4.306, 2.202, 5.877], [9.183, 7.191, 8.458], [3.942, 0.254, 10.511], [1.248, 6.379, 8.669], [1.99, 3.803, 7.119], [1.492, 3.364, 9.775], [2.006, 3.666, 4.01], [10.24, 6.393, 3.228], [6.556, 2.989, 4.617], [2.746, 8.377, 0.039], [4.371, 10.33, 5.361], [6.134, 4.315, 0.33], [10.174, 1.701, 9.362], [8.43, 4.049, 9.444], [9.773, 4.357, 1.304], [8.102, 8.41, 3.181], [9.863, 8.948, 5.376], [1.076, 10.7, 0.374], [1.742, 0.733, 3.784], [0.533, 9.263, 8.782]], "Sn": [[0.201, 0.25, 2.197], [2.291, 10.031, 9.688], [8.202, 5.298, 7.909], [0.523, 7.713, 4.354], [7.553, 8.094, 9.624], [1.012, 2.322, 8.118]], "Zn": [[8.784, 8.053, 6.685], [5.517, 2.843, 1.47], [0.149, 2.995, 0.321], [3.686, 6.742, 0.539], [7.546, 6.942, 4.278], [5.276, 1.256, 4.37], [8.328, 9.898, 4.391], [2.591, 5.026, 2.75], [3.799, 0.675, 7.043], [7.436, 0.007, 7.485], [8.071, 3.845, 0.563], [9.149, 4.802, 3.192], [2.24, 5.102, 9.7], [3.182, 3.772, 5.595], [0.413, 2.537, 4.139], [4.149, 7.004, 3.744], [5.621, 4.868, 9.331], [6.316, 8.499, 2.296], [8.232, 2.16, 9.054], [10.03, 10.536, 9.915], [7.581, 0.582, 1.142], [1.951, 8.335, 1.748], [5.724, 5.902, 6.43], [6.094, 2.599, 6.642], [9.301, 8.36, 1.682], [6.496, 5.951, 1.322], [0.178, 10.676, 5.469], [0.756, 5.285, 7.076], [0.206, 5.904, 1.347], [9.289, 2.772, 6.224], [2.677, 2.266, 2.753], [1.742, 8.25, 7.137]]}}, "run_times": ["r²SCAN response to a field in our DFT code, 4 runs (98 to 102 atoms): 27 to 31 s each on one H100."]}